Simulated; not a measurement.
{"formula": "BaSn2O3", "space_group": "C2/c", "property": "lattice thermal conductivity", "of": {"temperature_K": 300}, "method": {"name": "harmonic phonons by finite displacements in r²SCAN", "program": "Our DFT code for the forces and phonopy 4.13 for the interpolation, with our own scripts for the force constants and sums", "known_error": "In our tests of r²SCAN, 11 of 136 crystals with a measured structure had an imaginary mode, and in 7 crystals whose lowest mode was at 20i to 73i cm⁻¹, VASP's lay within 9 cm⁻¹ of it."}, "notes": ["Wavevectors q are in the reciprocal axes of the conventional cell. After ≡ comes the shortest equivalent one.", "The values leave out spin–orbit coupling.", "The remaining notes are on the crystal's structure and ground state.", "The gap in r²SCAN is typically 20 to 30% too narrow, by our tests."], "structure": {"cell": {"a": 5.69, "b": 10.82, "c": 8.152, "beta": 90.81}, "sites": [["Ba", "4e", 0, 0.0125, 0.25], ["Sn", "8f", 0.0063, 0.3238, 0.5066], ["O", "4e", 0, 0.6285, 0.25], ["O", "8f", 0.1341, 0.1418, 0.5189]], "relaxed_in": "r²SCAN", "starting_structure": "a calculated one from the Open Quantum Materials Database"}, "values": {"conductivity_W_per_m_K": null}, "ground_state": {"method": "r²SCAN", "program": "our DFT code", "energy_above_hull_meV_per_atom": 83, "magnetic_order": "none"}, "notes_on_the_results": {"notes": ["No conductivity was calculated, since the Boltzmann equation needs every phonon to be real.", "There are imaginary modes at 1 of the 6 wavevectors that were calculated. The lowest calculated mode is 14i cm⁻¹ at the zone-boundary point q = (1, 0, 0) ≡ (0, 1, 0). It has 38% of its kinetic energy on O, 37% on Ba and 25% on Sn, and moves the atoms mostly along a. O moves furthest. So the crystal would probably distort at 0 K, unless zero-point motion prevents it. Heat can make such a structure stable, which harmonic phonons can't show."]}, "run_times": {"this_property": ["Our DFT code, r²SCAN single point, 85 runs: from 10 s (12 atoms, 128 k-points) to 43 s (24 atoms, 64 k-points) on 16 vCPUs, summing to 30 min.", "Our DFT code, r²SCAN DFPT permittivity and Born charges with their ground state (12 atoms, 60 k-points, further k-points of its own for the field's response): 27 s on 16 vCPUs (AMD EPYC).", "phonopy, phonon spectrum and thermal properties from given force constants (12 atoms): 5 s on 4 vCPUs (AMD EPYC).", "phonopy, phonon density of states from given force constants (12 atoms): 3 s on 4 vCPUs (AMD EPYC).", "Together these used 8.0 vCPU-hours."]}}